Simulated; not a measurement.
{"material": "amorphous Zr₃₇La₃₄Al₂₉ oxide", "family": "amorphous high-κ oxides", "design": {"base": "Al", "second": "Zr", "second_percent": 37, "third": "La", "third_percent": 34, "fourth": null, "fourth_percent": 0, "nitrogen": 0}, "nominal_atomic_percent": {"Al": 10.8, "La": 12.66, "O": 62.76, "Zr": 13.78}, "method": "The learned potential PET-MAD-S 1.6 cooled 6 melts of about 102 atoms (starting temperature 3700 to 4400 K) at 82 to 97 K/ps, with its pressure corrected to DFT's, to 45% of their starting temperature, and then to 300 K in a few ps. r²SCAN+rVV10 then relaxed each glass's atoms and volume at 0 K. Springs kept the hot anions from pairing. So fast a quench leaves more disorder than a real glass has, and the composition may really crystallise or unmix. VASP then calculated the cells in r²SCAN+rVV10 at one k-point, without spin. A cell counts as relaxed if no force is over 0.15 eV/Å. A learned potential proposes how the ions follow a strain or a field, and directions in which it slides are pinned. That can leave one cell's modulus a fifth too high. The moduli are Voigt's averages, an upper bound. Neighbours are counted within 1.32 times the cation's usual distance to its three nearest anions, and their means are over the cations. The mean bond length averages each kind of bond's median. The formation energy is from the elements' crystals and molecules, whose runs had their own cutoff and k-meshes, with no correction. The electrons' responses are plain r²SCAN's. The spectrum is of independent electrons on a finer mesh, with the empty bands raised by HSE06's shift. Tauc's line is fitted where α is 30,000 to 200,000 per cm, and no gap is given where it ends well below the cells' lowest transitions. The index is at 633 nm, from ε∞ in a finite field, with that spectrum's dispersion.", "check_against_measurements": {"summary": "Against measurements on dense films and bulk glasses of oxides and oxynitrides, this method's mean error, and its root-mean-square error in a change, were: density 1% low and 5% (45 cases); Young's modulus 18% low and 21% (29 cases); index 1% high and 3% (34 cases); dielectric constant κ 3% low and 37% (76 cases); Tauc gap 13% low and 23% (31 cases, and 1 with no value). Over amorphous materials of all sorts, they were 1% high and 2% for 50 bond lengths, and 1% high and 13% for 53 coordination numbers. No formation energy or thermal conductivity was compared.", "properties": {"density": {"bar": "met", "least_change_taken_as_resolved": "12%"}, "Young's modulus": {"bar": "missed, with an error in a change of 21% (23% among films), against a bar of 11% and 64% for predicting no change", "least_change_taken_as_resolved": "26%"}, "refractive index": {"bar": "missed, with an error in a change of 4.1% among films, against a bar of 3.5% and 19% for predicting no change", "least_change_taken_as_resolved": "7%"}, "dielectric constant κ": {"bar": "missed, with an error in a change of 37% (45% among films), against a bar of 15% and 90% for predicting no change", "least_change_taken_as_resolved": "57%"}, "Tauc gap": {"bar": "missed, with an error in a change of 23%, against a bar of 9% and 39% for predicting no change", "least_change_taken_as_resolved": "26%"}, "mean bond length": {"bar": "missed, with an error in a change of 2.7% among films, against a bar of 2% and 22% for predicting no change", "least_change_taken_as_resolved": "4%"}, "mean coordination number": {"bar": "missed, with an error in a change of 13% (15% among films), against a bar of 10% and 69% for predicting no change", "least_change_taken_as_resolved": "17%"}}}, "known_limit": "In the comparison with measurements, five of nine films with much La or Zr had a calculated κ of 1.6 to 1.8 times the measured one, though two of LaLuO₃ had a third too little. So a rise in κ that comes from adding either may not be real.", "density_g_per_cm3": {"mean": 5.271, "standard_error": 0.048, "cells": 6}, "youngs_modulus_gpa": {"mean": 115.844, "standard_error": 7.654, "cells": 6}, "refractive_index": {"mean": 2.014, "standard_error": 0.009, "cells": 4}, "static_dielectric_constant": {"mean": 20.603, "standard_error": 0.697, "cells": 4}, "tauc_gap_ev": {"mean": 5.363, "standard_error": 0.022, "cells": 4}, "mean_coordination": {"mean": 6.14, "standard_error": 0.052, "cells": 6}, "mean_bond_length_angstrom": {"mean": 2.216, "standard_error": 0.004, "cells": 6}, "formation_energy_ev_per_atom": {"mean": -3.598, "standard_error": 0.007, "cells": 6}, "reuss_lower_bound_on_youngs_modulus_gpa": 108.946, "neighbours": {"Al": {"O": {"number": 4.455, "median_distance_angstrom": 1.791}}, "La": {"O": {"number": 7.577, "median_distance_angstrom": 2.521}}, "O": {"Al": {"number": 0.766, "median_distance_angstrom": 1.791}, "La": {"number": 1.539, "median_distance_angstrom": 2.521}, "Zr": {"number": 1.341, "median_distance_angstrom": 2.109}}, "Zr": {"O": {"number": 6.131, "median_distance_angstrom": 2.109}}}, "spectrum": {"note": "Near and below the gap it includes the defect states that so fast a quench leaves.", "photon_energy_ev": [4.4, 4.9, 5.4, 5.9, 6.4, 6.9, 7.4, 7.9, 8.4], "epsilon_2": [0.0, 0.006, 0.053, 0.434, 1.529, 3.047, 4.127, 4.398, 4.438]}, "notes_on_the_results": {"remarks": ["HSE06's highest filled and lowest empty levels at Γ, which may be a defect's, lie 4.96, 5.39, 4.70, 5.01 eV apart in the cells. It puts the six levels on each side of the gap 1.15 eV further apart, on average, than r²SCAN does.", "Tauc's line is fitted to the cells' mean r²SCAN spectrum of independent electrons, raised by that much, where α is 30,000 to 200,000 cm⁻¹. α first reaches 10,000 cm⁻¹ at 5.50 eV and 100,000 cm⁻¹ at 6.15 eV.", "The cells' own indices are 2.037, 2.005, 2.019, 1.995, and those cells' mean density is 5.291 g/cm³."]}, "run_times": ["melt and quench on the learned potential PET-MAD-S 1.6 (with VASP's single points, to correct its pressure), 6 runs (102 atoms): 6,292 to 11,550 s each on 4 vCPUs (AMD EPYC).", "r²SCAN+rVV10 relaxation in VASP, 6 runs (102 atoms): 266 to 843 s each on 16 vCPUs (AMD EPYC, Intel Xeon).", "r²SCAN response to a field in VASP, 4 runs (102 atoms): 1,581 to 3,313 s each on 16 vCPUs (AMD EPYC, Intel Xeon).", "r²SCAN+rVV10 force constants in VASP, 4 runs (102 atoms): 683 to 1,119 s each on 16 vCPUs (AMD EPYC, Intel Xeon).", "r²SCAN+rVV10 elastic constants in VASP, 6 runs (102 atoms): 831 to 1,557 s each on 16 vCPUs (AMD EPYC, Intel Xeon).", "HSE06 levels in VASP, 4 runs (102 atoms): 249 to 559 s each on 16 vCPUs (AMD EPYC, Intel Xeon).", "r²SCAN optical spectrum in VASP, 4 runs (102 atoms): 786 to 1,486 s each on 16 vCPUs (AMD EPYC, Intel Xeon)."]}